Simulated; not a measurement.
{"formula": "VMnAs", "space_group": "P4/nmm", "property": "electric field gradients and quadrupole couplings", "method": {"name": "r²SCAN", "program": "dft", "known_error": "In our tests on 74 crystals, none a known magnet or with a U, 83 quadrupole couplings lay typically 10% from the measured ones, but small ones can be far off, and in four salts with nearly degenerate d orbitals Fe's Mössbauer splittings were mostly 1.6 to 3 times too large."}, "notes": ["The gradients are for atoms at rest. Vzz is the tensor's principal value of largest size. A coupling is the size of eQVzz/h, for the isotope's tabulated quadrupole moment Q (Stone, IAEA, INDC(NDS)-0833, 2021).", "The gradients are those of the magnetic state, whose order, uneven filling of the orbitals or slight distortion can give a site a gradient or an asymmetry that the structure's symmetry forbids. Where it makes a site's atoms differ, the largest is given. An NQR line leaves out the hyperfine field of that order, which would split it.", "The remaining notes are on the crystal's structure and ground state.", "r²SCAN can give a metal moments that are too large, or that the real one lacks, and can choose the wrong order.", "r²SCAN's large moments on Mn made several metals' volumes over 5% too large in our tests."], "caution": "Some of these results are doubtful; see the notes after them.", "structure": {"origin_choice": 2, "cell": {"a": 3.723, "c": 6.461}, "sites": [["V", "2a", 0.75, 0.25, 0], ["Mn", "2c", 0.25, 0.25, 0.3411], ["As", "2c", 0.25, 0.25, 0.7308]], "relaxed_in": "r²SCAN", "starting_structure": "a measured one from the Crystallography Open Database"}, "values": {"sites": {"V": {"Vzz_1e21_V_per_m2": 2.92, "asymmetry": 0.0, "isotope": "51V", "quadrupole_coupling_size_MHz": 3.67, "highest_NQR_line_MHz": 0.787}, "Mn": {"Vzz_1e21_V_per_m2": -3.82, "asymmetry": 0.0, "isotope": "55Mn", "quadrupole_coupling_size_MHz": 30.5, "highest_NQR_line_MHz": 9.15}, "As": {"Vzz_1e21_V_per_m2": -5.54, "asymmetry": 0.0, "Vzz_axis": "along c (towards a neighbouring Mn)", "isotope": "75As", "quadrupole_coupling_size_MHz": 41.7, "highest_NQR_line_MHz": 20.8}}}, "ground_state": {"method": "r²SCAN", "program": "dft", "energy_above_hull_meV_per_atom": 0, "magnetic_order": "antiferromagnetic"}, "notes_on_the_results": {"notes": ["By Löwdin's projections, As's p orbital along the axis of Vzz holds 1.42 electrons, and the two across it 1.36 each on average. These counts move charge from anions to cations, so they compare only between sites with like neighbours, and to about 0.03 electron. In our tests an imbalance of under 0.2 electron followed the gradient poorly.", "At V and Mn, a coarser mesh of k-points may change the gradient by up to a quarter, or by 0.04 × 10²¹ V/m² where it is small.", "The remaining notes are on the crystal's structure and ground state.", "Learned potentials relaxed some other structures of this formula and put them higher, and DFT didn't calculate them, so one may still be lower."]}, "run_times": {"this_property": ["r²SCAN single point with electric field gradients, 2 runs (6 atoms, spin-polarised): 31 s (2,016 k-points) and 37 s (4,356 k-points) on 16 vCPUs (AMD EPYC).", "r²SCAN single point (6 atoms, 968 k-points, spin-polarised): 75 s on 4 vCPUs (AMD EPYC).", "Together these used 23 vCPU-minutes."]}}